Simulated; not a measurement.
{"series": "Guests put into the same voids of amorphous WSi₂, in which only the guest changes", "guest": "P", "host": "amorphous WSi₂", "what": "One extra P atom, put in turn into each cell's roomiest void and the roomiest that lies 4.5 Å or more from that, and the lowest way that was found out of the place in which it comes to rest. That can be the site of a host atom, which it has pushed away. These are single hops, often uphill or with neighbours moving too, and not a path across the film.", "method": "Plane-wave PAW DFT in our DFT code, in neutral cells at the host's own lattice, with a Gaussian smearing of 0.1 eV and no vibrational terms. r²SCAN relaxed the atoms to about 0.025 eV/Å, and ran climbing-image elastic bands to 0.06, at the one k-point (¼, ¼, ¼) and without the program's default test that a top has only one unstable direction. Its energies are single points with a search for lower electronic states, on a shifted 2×2×2 mesh, with a smooth cutoff centred on 510 eV, and are extrapolated to no smearing. PBEsol and RPBE have the same structures, scaled to the host's volume in that functional, with no relaxation or search of their own, so a very low barrier can come out negative. They start from r²SCAN's state, or for a foreign guest from V to Ni afresh, with a moment on it.", "search": "The learned potential PET-MAD-S 1.6 let the guest fall, up to six times, to any lower state that it found within 2 Å or behind a barrier under 0.3 eV. It then pulled it in up to 16 directions until it rested in a well 2 Å or more away, and relaxed up to six of those paths. r²SCAN ran up to four of the lowest. From r²SCAN's start, another learned potential then made bands to up to 32 points around the guest, and r²SCAN ran up to three of the lowest. Where r²SCAN met a lower start, both searches proposed again from there, for up to six rounds in all. r²SCAN's lowest band from the last start that moves the guest 1.8 Å or more is given, with any that ends in a well preferred.", "definitions": "The solution energy is the cell's with the guest, less the host's and that of an atom of the guest's element. Where the host relaxed to a lower state once the guest was taken out, that state is the reference (host_settled_by_eV). The barrier is the path's top over its start, and the top over the element is the sum of those two. Any settling of the glass along the path counts in its top and end. Where the guest's resting place includes the chief moves of a still lower state, which the same cell reached once a guest was taken out in another run, that one is the reference (host_settled_in_another_run_by_eV). An element's reference is its crystal, relaxed in each functional: black P, which swells by over 30% in RPBE. A rate is (kT/h) exp(−barrier/kT), with that prefactor assumed, for a guest that is already at the start. It ignores the hop back, and so is no rate of diffusion. Neighbours lie within 0.45 Å of the sum of the two covalent radii. Charges and volumes are Bader's, and are null where the program warned of unstable basins at or beside the guest, and for Be, whose charges proved erratic. Moments are Hirshfeld's, and in a host that is otherwise no magnet a small one on the cell alone may be an artefact. atoms_near lists those within 3.6 Å of the guest, by their x, y and z from it in Å. band is at the one k-point, and gives each image's distance of the guest from its start in Å, and its energy in eV. Of the other bands, an unfinished one was usually stopped as too high, so its top is no saddle, and one to no well ends under 0.05 eV below its top. band's_warnings are the program's own codes. estimated_change_at_a_relaxed_volume_eV comes from the pressures and the bulk modulus, and isn't included in any value.", "lab_check": "This missed its check. It rests on three loose measurements of Cu's activation energy, with a mark of 25% on average. The last probably includes the energy of solution, and our mean top over the element is 58% under it. We found no value that we could use for amorphous Ta–N, Ta–Si–N, Ti–Si–N, W–N or a carbide. In 32 scored cases in metallic glasses the same barrier was on average 53% off, and too low in all. So these single hops' barriers and rates shouldn't be taken for those of long-range diffusion. No solution energy was checked.", "known_errors": "Sites differ, so in nitrides and carbides a case's mean solution energy has a standard error of about 0.24 eV (34% of its typical size), and its mean barrier one of 0.23 eV (18%). In other hosts those are 0.16 eV (26%) and 0.18 eV (16%). A missed path leaves a barrier too high, and a missed site leaves a solution energy too high and usually its barrier too low. A settling of the glass that no run exposed counts as binding, and leaves a solution energy too low. The later rounds of the search lowered the first round's top by over 0.1 eV in 161 of 791 voids. In 5% of hops the motion across the top is chiefly the host's, so the barrier of the guest's own step may differ. In 15 cases, a search twice as hard from another seed moved 90 solution energies by a mean of 0.24 eV (31% of their mean size): 22 down and 14 up by over 0.1 eV, and at worst by 2.0. It moved 88 barriers by a mean of 0.29 eV (22% of their mean size): 22 down and 24 up by over 0.1 eV, and at worst by 2.5. It moved those 15 cases' mean barriers by a mean of 0.16 eV (12% of their mean size). Going from the one k-point to the mesh moved 1309 barriers of voids and vacancies by a mean of 0.05 eV (5% of their mean size), and a 3×3×3 mesh then moved 16 voids' barriers by a mean of 0.02 eV (1% of their mean size). VASP's r²SCAN, on the same structures, differed from 23 barriers by a mean of 0.005 eV (0.5% of their mean size). The test of a top's order left 13 voids' barriers unchanged, 12 of them in metallic glasses. Three more, in trial cells of nitrides, gave no comparison, as the repeat found a lower start. No larger cell was tried.", "the_host": {"cells": "3 periodic cells with no surface, chosen from four or five for a low energy and no strong Bragg peak, though so small a cell can be partly ordered or demixed. Learned potentials quenched them from the melt (NEP89, under 1 GPa, at about 2 and 10 K/ps). The learned PET-MAD-S 1.6 annealed each briefly and kept whichever of 580 or more local disturbances, swaps of unlike atoms among them, lowered it, and r²SCAN relaxed it to about zero stress. Such a glass can still settle further, and a deposited film can be more porous, less pure or crystalline.", "atoms_in_a_cell": {"Si": 72, "W": 36}, "in_r²SCAN_without_spin": {"density_g_cm3": 9.02, "one_cell's_rough_bulk_modulus_GPa": 180, "states_at_the_Fermi_level_per_eV_and_atom": 0.32, "mean_Bader_charges_e": {"Si": -0.1, "W": 0.2}}}, "over_the_voids": {"solution_energy_eV": {"count": 6, "mean": {"PBEsol": -0.1, "RPBE": 0.22}, "r²SCAN's_range": [-0.16, 0.8], "r²SCAN's_standard_error": 0.14, "methods'_agreement_beyond_0.05_eV": {"on_each_member's_sign": {"agree": 3, "too_close_to_tell": 1}, "on_each_pair's_order": {"agree": 14, "disagree": 0, "too_close_to_tell": 1}}}, "barrier_eV": {"count": 6, "mean": {"r²SCAN": 1.05, "PBEsol": 1.08, "RPBE": 1.03}, "r²SCAN's_standard_error": 0.13, "methods'_agreement_beyond_0.05_eV": {"on_each_member's_sign": {"agree": 6, "disagree": 0}, "on_each_pair's_order": {"agree": 12, "too_close_to_tell": 1}}}, "top_over_the_element_eV": {"count": 6, "mean": {"r²SCAN": 1.37, "PBEsol": 0.98, "RPBE": 1.25}, "r²SCAN's_range": [0.7], "r²SCAN's_standard_error": 0.21, "methods'_agreement_beyond_0.05_eV": {"on_each_member's_sign": {"agree": 6, "disagree": 0}, "on_each_pair's_order": {"agree": 13, "disagree": 1, "too_close_to_tell": 1}}}}, "voids": [{"cell": 1, "solution_energy_eV": {"r²SCAN": 0.38, "PBEsol": -0.2, "RPBE": 0.24}, "barrier_eV": {"PBEsol": 1.67, "RPBE": 1.37}, "top_over_the_element_eV": {"r²SCAN": 1.61, "PBEsol": 1.48, "RPBE": 1.61}, "end_over_start_eV": {"r²SCAN": 0.42, "PBEsol": 0.35, "RPBE": 0.31}, "log10_of_the_hop's_rate_per_s": {"100 °C": {"r²SCAN": -3.7, "PBEsol": -9.7, "RPBE": -5.6, "spread": 6.0}, "400 °C": {"r²SCAN": 3.9, "PBEsol": 0.6, "RPBE": 2.9, "spread": 3.3}}, "host_settled_by_eV": {"r²SCAN": 0.22}, "in_r²SCAN": {"start's_distance_from_the_void_Å": 1.3, "at_the_start": {"neighbours": {"Si": {"count": 3, "shortest_Å": 2.31, "mean_Å": 2.39}, "W": {"count": 3, "shortest_Å": 2.4, "mean_Å": 2.63}}, "charge_e": -1.16, "volume_Å³": 16.9, "moment_μB": 0.0, "atoms_near": "Si 0.04 -2.09 -0.99; Si -1.71 0.56 -1.49; W 1.34 1.60 1.20; W 2.22 -0.34 -1.06; Si 0.71 -0.60 2.35; Si 0.68 1.03 -2.57; W -1.22 -2.14 1.71; Si 0.20 2.95 -0.59; Si -2.95 -0.59 0.37; Si -1.12 2.33 1.81; Si -1.87 0.02 2.57"}, "host_atoms_displaced_over_1_Å_at_the_start": {"Si": 3}, "rise_in_the_cell's_pressure_on_insertion_GPa": 0.69, "estimated_change_at_a_relaxed_volume_eV": {"solution_energy": -0.05, "barrier": -0.23}, "at_the_top": {"neighbours": {"Si": {"count": 3, "shortest_Å": 2.22, "mean_Å": 2.32}, "W": {"count": 3, "shortest_Å": 2.32, "mean_Å": 2.51}}, "charge_e": -1.41, "volume_Å³": 16.8, "moment_μB": 0.0}, "moving_most_across_the_top": "Si, 3.8 Å from the guest", "at_the_end": {"neighbours": {"Si": {"count": 2, "shortest_Å": 2.45, "mean_Å": 2.45}, "W": {"count": 5, "shortest_Å": 2.39, "mean_Å": 2.6}}, "charge_e": -0.89, "volume_Å³": 14.9, "moment_μB": 0.0}, "jump_Å": 3.45, "neighbours_left_behind": 4, "other_atoms_that_moved_over_1_Å": ["Si 2.0", "Si 1.6", "Si 1.3", "Si 1.2", "Si 1.2"], "band": [[0.0, 0.0], [0.1, 0.03], [0.4, 0.16], [0.8, 0.65], [1.1, 0.99], [1.9, 1.05], [2.4, 1.18], [2.5, 1.06], [2.6, 0.84], [3.0, 0.89], [3.5, 0.45]], "other_bands'_tops_eV": ["1.42", "1.59", "1.68", "1.32 (unfinished)", "1.83 (unfinished)"], "proposed_paths_that_gave_no_band": 1, "moved_with_spin": false, "rise_in_the_cell's_pressure_from_start_to_top_GPa": 1.73}}, {"cell": 1, "barrier_eV": {"PBEsol": 1.55, "RPBE": 1.54}, "end_over_start_eV": {"PBEsol": 1.42, "RPBE": 1.41}, "log10_of_the_hop's_rate_per_s": {"100 °C": {"r²SCAN": -8.7, "PBEsol": -8.1, "RPBE": -8.0, "spread": 0.7}, "400 °C": {"r²SCAN": 1.2, "PBEsol": 1.5, "RPBE": 1.6, "spread": 0.4}}, "host_settled_in_another_run_by_eV": {"r²SCAN": 0.3}, "in_r²SCAN": {"start's_distance_from_the_void_Å": 2.5, "at_the_start": {"neighbours": {"Si": {"count": 4, "shortest_Å": 2.28, "mean_Å": 2.37}, "W": {"count": 2, "shortest_Å": 2.56, "mean_Å": 2.59}}, "charge_e": null, "moment_μB": 0.0, "atoms_near": "Si 0.43 1.93 -1.13; Si 0.17 -1.03 -2.06; Si -0.34 -2.16 0.95; Si -1.12 1.67 1.51; W 1.87 -1.75 -0.07; W -2.46 -0.37 0.81; Si 2.14 -0.19 2.11; Si 3.02 0.38 -0.22; Si -2.27 -1.49 -1.69; Si -1.16 -0.41 3.07"}, "host_atoms_displaced_over_1_Å_at_the_start": {"Si": 2}, "rise_in_the_cell's_pressure_on_insertion_GPa": 1.41, "estimated_change_at_a_relaxed_volume_eV": {"solution_energy": -0.1, "barrier": 0.01}, "at_the_top": {"neighbours": {"Si": {"count": 3, "shortest_Å": 2.35, "mean_Å": 2.4}, "W": {"count": 4, "shortest_Å": 2.64, "mean_Å": 2.76}}, "charge_e": -0.84, "volume_Å³": 16.9, "moment_μB": 0.0, "atoms_near": "Si 2.20 0.69 0.45; Si -1.63 0.58 1.67; Si 0.03 -2.39 -0.58; W 1.87 -1.02 -1.55; W -2.56 0.46 -0.69; W 0.86 -0.45 2.56; Si -1.13 2.48 -0.22; Si -0.59 -2.32 1.58; W 0.69 2.35 1.68; Si 0.13 0.15 -3.16; Si -2.38 -2.11 -1.38; Si -3.07 -1.41 0.89"}, "moving_most_across_the_top": "the guest", "at_the_end": {"neighbours": {"Si": {"count": 4, "shortest_Å": 2.26, "mean_Å": 2.43}, "W": {"count": 3, "shortest_Å": 2.52, "mean_Å": 2.62}}, "charge_e": -0.99, "volume_Å³": 16.7, "moment_μB": 0.0}, "jump_Å": 2.05, "neighbours_left_behind": 3, "other_atoms_that_moved_over_1_Å": ["Si 1.3"], "band": [[0.0, 0.0], [0.0, 0.01], [0.1, 0.23], [0.1, 0.2], [0.3, 0.36], [0.7, 0.88], [1.1, 1.46], [1.6, 1.55], [1.8, 1.61], [2.0, 1.5]], "other_bands'_tops_eV": ["2.04", "1.79 (unfinished)", "1.96 (unfinished)", "2.16 (unfinished)", "2.17 (unfinished)"], "moved_with_spin": false, "rise_in_the_cell's_pressure_from_start_to_top_GPa": -0.13}}, {"cell": 2, "barrier_eV": {"PBEsol": 0.64, "RPBE": 0.71}, "end_over_start_eV": {"PBEsol": 0.6}, "log10_of_the_hop's_rate_per_s": {"100 °C": {"r²SCAN": 2.8, "PBEsol": 4.2, "RPBE": 3.3, "spread": 1.4}, "400 °C": {"r²SCAN": 7.6, "PBEsol": 8.3, "RPBE": 7.8, "spread": 0.7}}, "host_settled_by_eV": {"r²SCAN": 0.12}, "in_r²SCAN": {"start's_distance_from_the_void_Å": 1.0, "at_the_start": {"neighbours": {"Si": {"count": 2, "shortest_Å": 2.26, "mean_Å": 2.3}, "W": {"count": 2, "shortest_Å": 2.41, "mean_Å": 2.48}}, "charge_e": -1.13, "volume_Å³": 18.8, "moment_μB": 0.0, "atoms_near": "Si 1.81 1.19 -0.65; Si 0.96 -1.21 -1.74; W -1.35 -0.14 -1.99; W -0.74 2.44 -0.13; Si -1.55 1.30 1.87; Si -2.87 0.97 -0.20; Si -2.00 -1.81 1.50; Si 1.26 0.89 2.74; Si -2.28 -2.10 -0.85; Si 1.10 -3.26 -0.35; Si 2.66 -2.02 1.10; Si 0.12 -2.63 2.37; W -0.83 -0.46 3.44"}, "host_atoms_displaced_over_1_Å_at_the_start": {}, "rise_in_the_cell's_pressure_on_insertion_GPa": 0.73, "estimated_change_at_a_relaxed_volume_eV": {"solution_energy": -0.04, "barrier": 0.01}, "at_the_top": {"neighbours": {"Si": {"count": 3, "shortest_Å": 2.3, "mean_Å": 2.47}, "W": {"count": 3, "shortest_Å": 2.46, "mean_Å": 2.55}}, "charge_e": -0.82, "volume_Å³": 17.0, "moment_μB": 0.0, "atoms_near": "Si -0.86 1.56 1.46; W -0.36 -0.13 -2.43; Si -2.13 1.06 -0.81; W 0.00 2.45 -0.65; Si -1.39 -2.04 0.82; W -0.11 -0.55 2.60; Si 2.13 1.05 -1.31; Si 2.07 0.79 2.10; Si -1.54 -2.19 -1.56; Si 1.80 -1.38 -2.30; W -2.92 -0.12 1.54; Si 0.86 -2.74 1.71"}, "moving_most_across_the_top": "the guest", "at_the_end": {"neighbours": {"Si": {"count": 3, "shortest_Å": 2.28, "mean_Å": 2.38}, "W": {"count": 3, "shortest_Å": 2.39, "mean_Å": 2.5}}, "charge_e": -1.17, "volume_Å³": 17.5, "moment_μB": 0.0}, "jump_Å": 2.83, "neighbours_left_behind": 4, "other_atoms_that_moved_over_1_Å": ["Si 1.9", "Si 1.3"], "band": [[0.0, 0.0], [0.4, 0.25], [1.0, 0.65], [1.4, 0.34], [1.5, 0.31], [1.5, 0.42], [1.8, 0.5], [1.8, 0.38], [2.1, 0.6], [2.4, 0.52], [2.8, 0.3]], "band's_warnings": ["neb_end_point"], "other_bands'_tops_eV": ["1.17", "1.01 (unfinished)", "1.11 (unfinished)", "1.22 (unfinished)", "0.97 (unfinished)"], "moved_with_spin": false, "rise_in_the_cell's_pressure_from_start_to_top_GPa": -0.07}}, {"cell": 2, "took_the_site_of_a_host_atom": "Si", "solution_energy_eV": {"r²SCAN": -0.16, "PBEsol": -0.51, "RPBE": -0.22}, "barrier_eV": {"r²SCAN": 0.87, "PBEsol": 0.8, "RPBE": 0.82}, "top_over_the_element_eV": {"r²SCAN": 0.7, "PBEsol": 0.29, "RPBE": 0.6}, "end_over_start_eV": {"r²SCAN": 0.78, "PBEsol": 0.71}, "log10_of_the_hop's_rate_per_s": {"100 °C": {"r²SCAN": 1.2, "PBEsol": 2.1, "RPBE": 1.9, "spread": 0.9}, "400 °C": {"r²SCAN": 6.7, "PBEsol": 7.2, "RPBE": 7.0, "spread": 0.5}}, "host_settled_by_eV": {"r²SCAN": 0.14}, "in_r²SCAN": {"start's_distance_from_the_void_Å": 2.6, "at_the_start": {"neighbours": {"Si": {"count": 4, "shortest_Å": 2.28, "mean_Å": 2.41}, "W": {"count": 1, "shortest_Å": 2.48, "mean_Å": 2.48}}, "charge_e": -1.26, "volume_Å³": 19.7, "moment_μB": 0.0, "atoms_near": "Si -0.18 -0.67 2.18; Si -2.31 0.30 -0.51; Si 1.07 -2.09 -0.75; W 1.41 2.03 0.20; Si 2.28 -0.50 0.91; Si -0.80 2.47 1.32; Si -1.53 -2.52 -0.43; Si 1.07 1.96 -2.21; Si 2.90 0.50 -1.41; Si -2.39 -1.36 1.86; Si -2.14 1.10 2.66"}, "host_atoms_displaced_over_1_Å_at_the_start": {"Si": 2}, "rise_in_the_cell's_pressure_on_insertion_GPa": 0.96, "estimated_change_at_a_relaxed_volume_eV": {"solution_energy": -0.08, "barrier": 0.02}, "at_the_top": {"neighbours": {"Si": {"count": 3, "shortest_Å": 2.22, "mean_Å": 2.33}, "W": {"count": 2, "shortest_Å": 2.43, "mean_Å": 2.77}}, "charge_e": -1.33, "volume_Å³": 19.6, "moment_μB": 0.0, "atoms_near": "Si -1.70 -1.34 0.50; Si -1.83 1.42 -0.44; Si -0.67 -0.64 -2.21; W 2.11 0.40 1.15; Si 2.17 0.60 -1.37; Si 0.01 0.95 2.46; W -0.15 3.02 0.68; Si -0.03 2.55 -1.86; Si 0.95 -1.52 2.92"}, "moving_most_across_the_top": "the guest", "at_the_end": {"neighbours": {"Si": {"count": 5, "shortest_Å": 2.27, "mean_Å": 2.47}, "W": {"count": 2, "shortest_Å": 2.44, "mean_Å": 2.56}}, "charge_e": -1.25, "volume_Å³": 18.8, "moment_μB": 0.0}, "jump_Å": 2.14, "neighbours_left_behind": 3, "other_atoms_that_moved_over_1_Å": [], "band": [[0.0, 0.0], [0.4, 0.38], [0.9, 0.24], [1.0, 0.31], [1.0, 0.05], [1.0, 0.28], [1.0, 0.25], [1.1, 0.48], [1.6, 0.73], [1.9, 0.91], [2.1, 0.85]], "other_bands'_tops_eV": ["0.91", "1.05", "1.05", "1.70", "1.34 (unfinished)"], "moved_with_spin": false, "rise_in_the_cell's_pressure_from_start_to_top_GPa": -0.18}}, {"cell": 3, "solution_energy_eV": {"r²SCAN": 0.8, "PBEsol": 0.53, "RPBE": 0.67}, "barrier_eV": {"r²SCAN": 1.01, "PBEsol": 0.86, "RPBE": 0.89}, "top_over_the_element_eV": {"r²SCAN": 1.81, "PBEsol": 1.39, "RPBE": 1.57}, "end_over_start_eV": {"r²SCAN": 0.57, "PBEsol": 0.44}, "log10_of_the_hop's_rate_per_s": {"100 °C": {"r²SCAN": -0.8, "PBEsol": 1.3, "RPBE": 0.8, "spread": 2.1}, "400 °C": {"r²SCAN": 5.6, "PBEsol": 6.7, "RPBE": 6.5, "spread": 1.1}}, "in_r²SCAN": {"start's_distance_from_the_void_Å": 0.7, "at_the_start": {"neighbours": {"Si": {"count": 3, "shortest_Å": 2.22, "mean_Å": 2.36}, "W": {"count": 2, "shortest_Å": 2.47, "mean_Å": 2.51}}, "charge_e": -1.4, "volume_Å³": 17.6, "moment_μB": 0.0}, "host_atoms_displaced_over_1_Å_at_the_start": {"Si": 2}, "rise_in_the_cell's_pressure_on_insertion_GPa": 2.09, "estimated_change_at_a_relaxed_volume_eV": {"solution_energy": -0.12, "barrier": -0.03}, "at_the_top": {"neighbours": {"Si": {"count": 3, "shortest_Å": 2.25, "mean_Å": 2.29}, "W": {"count": 3, "shortest_Å": 2.42, "mean_Å": 2.64}}, "charge_e": -1.39, "volume_Å³": 17.1, "moment_μB": 0.0, "atoms_near": "Si -1.48 1.35 1.01; Si 1.80 -1.35 0.43; Si -1.84 -1.38 0.40; W -0.03 -2.00 -1.35; W 1.06 1.71 1.36; Si -1.60 1.58 -1.82; Si 1.86 -0.55 -2.20; Si 1.67 2.24 -1.13; W 0.85 -1.09 2.73; Si -1.91 -0.78 -2.43; Si 0.11 -3.08 1.50; W 3.47 0.49 -0.42"}, "moving_most_across_the_top": "the guest", "at_the_end": {"neighbours": {"Si": {"count": 4, "shortest_Å": 2.33, "mean_Å": 2.51}, "W": {"count": 4, "shortest_Å": 2.49, "mean_Å": 2.61}}, "charge_e": -0.95, "volume_Å³": 16.1, "moment_μB": 0.0}, "jump_Å": 2.11, "neighbours_left_behind": 2, "other_atoms_that_moved_over_1_Å": ["Si 1.3"], "band": [[0.0, 0.0], [0.0, 0.24], [0.0, 0.24], [0.8, 1.03], [1.4, 0.58], [1.4, 0.63], [1.4, 0.78], [1.4, 0.74], [1.5, 0.71], [1.9, 0.8], [2.1, 0.69]], "band's_warnings": ["neb_end_point"], "other_bands'_tops_eV": ["1.17 (unfinished)", "1.22 (unfinished)", "1.31 (unfinished)", "1.58 (unfinished)", "1.64 (unfinished)"], "moved_with_spin": false, "rise_in_the_cell's_pressure_from_start_to_top_GPa": 0.26}}, {"cell": 3, "barrier_eV": {"PBEsol": 0.94, "RPBE": 0.85}, "end_over_start_eV": {"PBEsol": 0.46, "RPBE": 0.38}, "log10_of_the_hop's_rate_per_s": {"100 °C": {"r²SCAN": 1.0, "PBEsol": 0.2, "RPBE": 1.3, "spread": 1.1}, "400 °C": {"r²SCAN": 6.6, "PBEsol": 6.1, "RPBE": 6.7, "spread": 0.6}}, "in_r²SCAN": {"start's_distance_from_the_void_Å": 1.1, "at_the_start": {"neighbours": {"Si": {"count": 2, "shortest_Å": 2.38, "mean_Å": 2.42}, "W": {"count": 3, "shortest_Å": 2.37, "mean_Å": 2.38}}, "charge_e": -0.97, "volume_Å³": 15.8, "moment_μB": 0.0}, "host_atoms_displaced_over_1_Å_at_the_start": {"Si": 1}, "rise_in_the_cell's_pressure_on_insertion_GPa": 1.04, "estimated_change_at_a_relaxed_volume_eV": {"solution_energy": -0.03, "barrier": -0.04}, "at_the_top": {"neighbours": {"Si": {"count": 4, "shortest_Å": 2.28, "mean_Å": 2.44}, "W": {"count": 2, "shortest_Å": 2.36, "mean_Å": 2.37}}, "charge_e": -1.1, "volume_Å³": 17.3, "moment_μB": 0.0, "atoms_near": "Si 1.64 1.58 -0.17; W -0.65 -1.65 -1.55; W -1.53 -1.03 1.52; Si 0.89 -2.00 1.07; Si 0.38 0.78 -2.34; Si -0.62 1.34 2.08; Si 1.82 -1.61 -2.00; Si 1.81 1.73 2.21; W 1.01 -0.55 3.14; W -1.41 2.53 -1.78; Si -2.14 0.18 -2.70; W 0.22 3.40 0.84; W 3.00 0.45 -1.83; Si -3.54 -0.51 0.15"}, "moving_most_across_the_top": "the guest", "at_the_end": {"neighbours": {"Si": {"count": 2, "shortest_Å": 2.29, "mean_Å": 2.3}, "W": {"count": 3, "shortest_Å": 2.41, "mean_Å": 2.58}}, "charge_e": -1.14, "volume_Å³": 17.3, "moment_μB": 0.0}, "jump_Å": 2.14, "neighbours_left_behind": 3, "other_atoms_that_moved_over_1_Å": ["Si 1.9", "Si 1.8", "Si 1.2"], "band": [[0.0, 0.0], [0.1, 0.11], [0.4, 0.32], [0.6, 0.38], [0.6, 0.32], [0.8, 0.21], [1.4, 0.85], [2.0, 0.78], [2.0, 0.67], [2.1, 0.42]], "other_bands'_tops_eV": ["1.14 (unfinished)", "1.73 (unfinished)", "1.85 (unfinished)", "2.11 (unfinished)"], "moved_with_spin": false, "rise_in_the_cell's_pressure_from_start_to_top_GPa": 0.57}}], "run_times": ["a search for paths on the learned potential PET-MAD-S 1.6 (109 atoms): 4,393 s on 16 vCPUs (Intel Xeon).", "r²SCAN relaxations and elastic bands in our DFT code, for a guest in a void, 15 runs (109 atoms): 29 to 92 s each on one H100.", "searches for saddles and their ends with a learned potential, and not DFT, 7 runs (109 atoms): 37 to 78 s each on one shared H100.", "searches for lower electronic states, and single points in r²SCAN, PBEsol and RPBE, in our DFT code, 10 runs (108 to 109 atoms): 24 to 74 s each on one H100.", "a search for paths on the learned potential PET-MAD-S 1.6, 2 runs (109 atoms): 1,512 to 1,707 s each on 4 vCPUs (AMD EPYC).", "r²SCAN relaxation of an element's crystal in our DFT code (4 atoms): 27 s on 8 vCPUs (AMD EPYC).", "PBEsol relaxation of an element's crystal in our DFT code (4 atoms): 21 s on 8 vCPUs (AMD EPYC).", "RPBE relaxation of an element's crystal in our DFT code (4 atoms): 36 s on 8 vCPUs (AMD EPYC).", "searches for lower electronic states, and single points in r²SCAN, PBEsol and RPBE, in our DFT code, 2 runs (108 atoms): 21 to 27 s each on one H200."]}